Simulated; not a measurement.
{"formula": "YRhH3", "space_group": "Cmcm", "property": "optical response and colour of a metal", "method": {"name": "r²SCAN", "program": "dft", "known_error": "In our tests on 21 metals, its reflectance near 633 nm missed the measured one by 4 percentage points in the median, but by 19 to 28 in copper, TiN and AuAl₂, and in an earlier test by 38 in VN."}, "notes": ["The spectrum is that of independent particles, without local fields or spin–orbit coupling. The free electrons' damping isn't calculated, but taken as 0.1 eV. The transitions between bands are smeared by 0.1 eV, and their lifetimes, which would smooth peaks and dips, are left out.", "A reflectance is a flat surface's at normal incidence, and the colour is that of its mirror reflection in daylight. They and ε are means over polarisations. The film is free-standing and has that mean ε, and the sunlight is AM1.5G. The sphere is far smaller than the wavelength, and a value for a range is a mean over photon energy.", "The lowest plasmon is taken as the first energy at which ε₁ rises through zero with an ε₂ under 2, or under 5 if that zero is sharp. The strongest peak of energy loss can lie far higher. Over 8 eV ε₁ often grazes zero, so the plasmon can be many eV wide, and another zero could have counted. Its energy hasn't been tested against measurement."], "caution": "Some of these results are doubtful; see the notes after them.", "values": {"unscreened_plasma_energy_of_free_electrons_eV": 4.01, "least_unscreened_plasma_energy_over_polarisations_eV": 0.62, "polarisation_of_plasmon_and_onset": "along a", "lowest_plasmon_eV": 10.79, "interband_onset_eV": null, "reflectance_percent": {"450 nm": 33, "550 nm": 50, "633 nm": 57, "650 nm": 57}, "permittivity_at_633_nm": {"ε1": 7.3, "ε2": 13}, "interband_ε2": {"0.5 eV": 5.4, "0.75 eV": 5.6, "1 eV": 4.0, "1.25 eV": 3.2, "1.5 eV": 8.3, "2 eV": 13, "3 eV": 8.5, "5 eV": 5.1}, "colour_CIELAB": {"L*": 76, "a*": 2, "b*": 18, "C*": 19}, "sunlight_absorbed_by_an_opaque_piece_percent": 49, "daylight_through_a_10_nm_film_percent": 36, "width_of_hyperbolic_range_eV": 1.76, "absorption_of_a_small_sphere_in_water_um2_per_um3": {"400 to 700 nm": 23, "700 to 1350 nm": 2.5}, "mean_interband_ε2_from_800_to_2500_nm": 4.9}, "structure": {"cell": {"a": 3.807, "b": 11.327, "c": 4.653}, "sites": [["Y", "4c", 0, 0.1292, 0.25], ["Rh", "4c", 0, 0.4173, 0.25], ["H", "4c", 0, 0.9203, 0.25], ["H", "8f", 0, 0.3138, 0.5037]], "relaxed_in": "r²SCAN", "starting_structure": "a calculated one from the Alexandria database"}, "ground_state": {"method": "r²SCAN", "program": "dft", "energy_above_hull_meV_per_atom": 0, "magnetic_order": "none"}, "notes_on_the_results": {"notes": ["The free electrons' plasma energy is 4.01 eV (6.9 along a, 0.6 along b and 0.6 along c). The plasmon is given for light polarised along a, where the crystal conducts best. That polarisation's ε₁ first rises through zero at 2.56 eV, but with an ε₂ of 2.6 that is too damped to count as a plasmon. With such a loss a zero counts only if its width is under a fifth of its energy, and this one's width is 0.58 eV. The lowest zero that is sharp, or has little loss, is the plasmon at 10.79 eV.", "Up to 8 eV, the mean ε₂ of the transitions between bands has local peaks of 13 at 2.0 eV and 6.6 at 6.1 eV. For light polarised along a, the ε₂ of the transitions between bands is already over 1 at 0.3 eV, the lowest energy that is looked at, so no onset is given. A clear window, in which it stays under 1 just above the plasmon, is looked for only where the plasmon lies under 5 eV.", "At 633 nm, by axis, ε is −6.9 + 3.3i along a, 18 + 13i along b and 11 + 24i along c. Depending on the polarisation, it reflects 75% along a, 44% along b and 52% along c, a contrast of 31 points.", "Between 0.5 and 5 eV, a small sphere of it in water absorbs with its most prominent peak at 2.25 eV, where its cross-section for each volume is 37 μm² per μm³ and ε is −3.1 + 2.7i for the polarisation that absorbs most. By 5 eV that cross-section has risen further, to 47. The sphere's plasmon needs ε₁ near −3.5 and a small ε₂.", "From 0.3 eV, the lowest energy that is looked at, to 2.06 eV the crystal is hyperbolic: ε₁ is negative for one polarisation and positive for another, and in both larger in size than ε₂. The loss matters least at 1.20 eV, where ε is −28 + 7.4i along a, 14 + 1.7i along b and 22 + 2.7i along c. Its upper end is set by the positive ε₁, and just beyond it ε is 14 + 14i along b.", "Its free electrons move almost only along one direction. Such a metal often opens a gap by a Peierls distortion, which needs a larger cell or less symmetry than the relaxation allows."]}, "run_times": {"this_property": ["r²SCAN single point with independent-particle optics (10 atoms, 576 k-points, 87 bands, k·p interpolation between the k-points): 33 s on 4 vCPUs (AMD EPYC)."]}}